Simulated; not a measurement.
{"formula": "SrNiPuO6", "space_group": "C2/c", "property": "magnetic ground state among collinear orders", "method": {"name": "r²SCAN+U (U = 2.4 eV on Ni and 1 eV on Pu)", "program": "dft", "known_error": "On oxides and halides with a U in our tests, it told rightly whether a magnet has a net moment or is an antiferromagnet in 158 of 184, missed measured ordered moments by 0.3 μB on average, and gave an order to 10 of 11 that really have none."}, "notes": ["The moments are spins alone, and a site's is that within a sphere whose radius is about 0.4 of its atom's shortest bond.", "A label such as O1 counts that element's sites, in the structure's order.", "The values with spin–orbit coupling rest on a further run, with no atom moved and the spins started along c. All the others leave it out. A small change in an actinide's spin doesn't show that the coupling matters little.", "The moments on plutonium are the spins alone, without the orbital moment, which opposes the spin and is usually as large or larger. The real moments on plutonium, and their order, may be quite different, or they may vanish.", "In our tests on oxides, the gap in r²SCAN with a U missed measured ones by 0.5 eV on average, and was about as often too wide as too narrow.", "With spin–orbit coupling a gap in r²SCAN+U is usually too narrow, so it needn't be nearer the real one than the gap without.", "With a U, an order of the d orbitals can distort a crystal far more than it really does."], "caution": "Some of these results are doubtful; see the notes after them.", "values": {"magnetic_order": "antiferromagnetic", "kind_of_order_is_decided_in_this_method": true, "net_moment_μB_per_formula_unit": 0.0, "site_moments_μB": {"Ni": [0.97, -0.97], "Pu": [1.26, -1.26], "O1": [0.12, -0.12], "O2": [0.16, -0.16, 0.03, -0.03], "O3": [0.12, -0.12, 0.05, -0.05]}, "with_spin_orbit": {"sizes_of_spin_moments_μB": {"Ni": 0.97, "Pu": 1.13, "O": {"from": 0.01, "to": 0.14}}}, "without_it_on_the_same_k_points": {"sizes_of_spin_moments_μB": {"Ni": 0.97, "Pu": 1.26, "O": {"from": 0.03, "to": 0.16}}}, "list_of_orders_from_another_structure_or_filling": [{"order": "parallel spins (1.2 μB on Ni)", "energy_meV_per_magnetic_atom": 0}, {"order": "spins opposed in none of the Ni–Pu pairs at 2.99 Å and half at 5.49 Å", "energy_meV_per_magnetic_atom": 1.7}, {"order": "spins opposed in none of the Ni–Pu pairs at 2.99 Å and all at 5.49 Å", "energy_meV_per_magnetic_atom": 3.8}, {"order": "spins opposed in half of the Ni–Pu pairs at 2.99 Å and half at 5.49 Å (1.2 μB on Ni)", "energy_meV_per_magnetic_atom": 6.3}, {"order": "the ground state's order (spins opposed in 1/3 of the Ni–Pu pairs at 2.99 Å and none at 5.49 Å)", "energy_meV_per_magnetic_atom": 7.1}, {"order": "Ni opposed to Pu (spins opposed in all of the Ni–Pu pairs at 2.99 Å and all at 5.49 Å) (1.2 μB on Ni)", "energy_meV_per_magnetic_atom": 12.6}]}, "structure": {"cell": {"a": 5.316, "b": 8.787, "c": 10.967, "beta": 92.02}, "sites": [["Sr", "4a", 0, 0, 0], ["Ni", "4e", 0, 0.3232, 0.25], ["Pu", "4e", 0, 0.6591, 0.25], ["O", "8f", 0.128, 0.4839, 0.351], ["O", "8f", 0.1697, 0.1929, 0.855], ["O", "8f", 0.1726, 0.1762, 0.3455]], "relaxed_in": "r²SCAN+U (U = 2.4 eV on Ni and 1 eV on Pu)", "starting_structure": "a calculated one from the Alexandria database"}, "ground_state": {"method": "r²SCAN+U", "program": "dft", "energy_above_hull_meV_per_atom": 124}, "notes_on_the_results": {"notes": ["By their coarse meshes of k-points, the list's energies can be several meV off.", "The runs in the list of orders had another structure, spin state or filling of the orbitals than the ground state, so their energies don't measure the coupling of its spins.", "The crystal's relaxation began in space group P-31c with 18 atoms in the primitive cell, and didn't keep that symmetry.", "Spins are parallel out to 2.95 Å, and opposed in half of the Ni–Pu pairs at 3.02 Å. The spins form (100) layers 2.7 Å apart, two up and two down.", "This is the lowest state found from 20 collinear starts. The list's distances and energies, per Ni or Pu atom, are from rougher runs with fewer k-points, on the structure to which parallel spins first relaxed. With the two compared states relaxed and with the full k-points, this state lies 3.1 meV per Ni or Pu atom below parallel spins. The list leaves out further states, from +9.2 up. In the list, the states at 0, +1.7, +3.8, +6.3 and +12.6 are metals.", "This order ends lower than in the list, after a relaxation that strains the crystal by up to 3.4% and shifts atoms by up to 0.14 Å.", "Parallel spins gain 103 meV per Ni or Pu atom on leaving the crystal's symmetry, under which the electrons share a degenerate level's orbitals equally. That comes from filling some of those orbitals rather than others, together with the distortion, and mostly from the filling if the atoms hardly move. The comparison of the orders allows for it.", "The electrons with a U may settle in several states, and this is the lowest that a search found in this cell. The orbitals with a U have less symmetry than the starting structure, and the atoms were free to follow.", "The ground state's band edges weren't searched for again with spin–orbit coupling, so its gap with that may be too wide."]}}